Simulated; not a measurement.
{"formula": "Sr3Au3Zn2", "space_group": "Cmcm", "property": "electric field gradients and quadrupole couplings", "method": {"name": "r²SCAN", "program": "dft", "known_error": "These runs use's own PAW data, which differ from the ground state's."}, "notes": ["The gradients are for atoms at rest. Vzz is the tensor's principal value of largest size. A coupling is the size of eQVzz/h, for the isotope's tabulated quadrupole moment Q (Stone, IAEA, INDC(NDS)-0833, 2021). A site's number counts its element's sites in the structure's order.", "Spin–orbit coupling is left out, which can move the gradients at and beside Au. In our tests it moved some heavy elements' by next to nothing, and Bi's in Bi₂Se₃ by over half."], "caution": "Some of these results are doubtful; see the notes after them.", "values": {"sites": {"Sr1": {"Vzz_1e21_V_per_m2": -3.29, "asymmetry": 0.04, "isotope": "87Sr", "quadrupole_coupling_size_MHz": 24.3, "highest_NQR_line_MHz": 4.04}, "Sr2": {"Vzz_1e21_V_per_m2": -1.79, "asymmetry": 0.92, "isotope": "87Sr", "quadrupole_coupling_size_MHz": 13.2, "highest_NQR_line_MHz": 2.04}, "Au1": {"Vzz_1e21_V_per_m2": -21.0, "asymmetry": 0.46, "Vzz_axis": "along c", "isotope": "197Au", "quadrupole_coupling_size_MHz": 278, "highest_NQR_line_MHz": 144}, "Au2": {"Vzz_1e21_V_per_m2": 11.2, "asymmetry": 0.22, "Vzz_axis": "at 78° to its shortest bond (to Zn)", "isotope": "197Au", "quadrupole_coupling_size_MHz": 148, "highest_NQR_line_MHz": 74.4}, "Zn": {"Vzz_1e21_V_per_m2": 3.17, "asymmetry": 0.04, "isotope": "67Zn", "quadrupole_coupling_size_MHz": 9.36, "highest_NQR_line_MHz": 2.81}}}, "structure": {"cell": {"a": 4.591, "b": 11.319, "c": 15.585}, "sites": [["Sr", "4c", 0, 0.1232, 0.25], ["Sr", "8f", 0, 0.4108, 0.1044], ["Au", "4c", 0, 0.8224, 0.25], ["Au", "8f", 0, 0.1216, 0.0416], ["Zn", "8f", 0, 0.2902, 0.5954]], "relaxed_in": "r²SCAN", "starting_structure": "a guess, made by putting other elements into a known structure and scaling its cell"}, "ground_state": {"method": "r²SCAN", "program": "dft", "energy_above_hull_meV_per_atom": 15, "magnetic_order": "none"}, "notes_on_the_results": {"notes": ["By Löwdin's projections in the DFT code, Au1's d orbitals hold 9.71 electrons, and dxy + dx²−y² − (dxz + dyz)/2 − dz² is 0.00, with z along the axis of Vzz; Au2's d orbitals hold 9.73 electrons, and dxy + dx²−y² − (dxz + dyz)/2 − dz² is 0.00, with z along the axis of Vzz. These counts move charge from anions to cations, so they compare only between sites with like neighbours, and to about 0.03 electron. A positive imbalance makes Vzz more positive, but uneven p orbitals, which aren't counted, often outweigh it.", "The gradient at Au1 and Au2 is less sure than the known error says. Those of linear gold(I) were 11 to 38% too small, and those of square-planar gold(III) up to 1.9 mm/s off, most of all where the measured one is near zero.", "At Sr1, Sr2 and Zn, a coarser mesh of k-points may change the gradient by up to a quarter, or by 0.04 × 10²¹ V/m² where it is small.", "Where the asymmetry is near 1, Vzz's sign and axis say little.", "The remaining notes are on the crystal's structure and ground state.", "The crystal's relaxation moved far from the starting structure."]}, "run_times": {"this_property": ["r²SCAN single point with electric field gradients (16 atoms, 480 k-points): 1.8 min on 4 vCPUs (Intel Xeon).", "r²SCAN single point with electric field gradients on a coarser k-mesh as a check (16 atoms, 288 k-points): 2.0 min on 4 vCPUs (Intel Xeon).", "r²SCAN single point (16 atoms, 288 k-points): 41 s on 16 vCPUs (Intel Xeon).", "Together these used 26 vCPU-minutes."]}}